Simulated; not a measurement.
{"formula": "GeTe", "space_group": "Pnma", "property": "lattice thermal conductivity", "of": {"temperature_K": 300}, "method": {"name": "the phonons' Boltzmann equation with three-phonon, four-phonon and isotope scattering, and wave-like tunnelling between branches, on forces from r²SCAN+rVV10", "program": "The DFT code, phono3py 4.13 and FourPhonon 1.3, with our own scripts for the force constants", "known_error": "In our test of r²SCAN+rVV10 near 300 K on 14 crystals of layers or chains, and none of molecules, it was typically a factor of 1.4 from the measured value, and mostly too high."}, "notes": ["The conductivity is a mean over directions, for the perfect lattice as it is at 0 K, whether or not that survives to this temperature.", "The force constants were fitted to the forces in 140 randomly displaced supercells, with Born charges found by perturbation theory with r²SCAN.", "Across weak bonds the value is the least sure: in three layered crystals, other random supercells moved it by 11 to 24%, and the ratio of the best direction to the worst by up to 37%.", "The strongest bonds set the cubic forces' share, which says little of a loosely held atom.", "The carriers' medians are weighted by the heat that each mode carries, and that of the free path needn't be the product of the other two. These medians follow whichever modes still carry the heat, so more scattering can raise them.", "The carriers' speed along a direction is only its part that way, and the figures that name no direction are of the mean.", "Branches are counted from the lowest at each wavevector.", "The phonons' mesh has 1,275 wavevectors, and a listed mode's share of the heat is that of all its equivalent wavevectors together. The modes nearest Γ also stand for the longer waves that the mesh misses, so their shares, and those of the lowest frequencies, depend on the mesh. The four-phonon rates are sampled at random, so the lifetime and share of a mode that is scattered mostly that way can be far off.", "Tunnelling between branches is in the conductivity, and is left out of the shares of the heat and of the medians. Tunnelling isn't calculated again for any figure in grains, with one isotope or without four-phonon scattering.", "The grains' walls are taken to scatter every phonon.", "Wavevectors q are in the reciprocal axes of the conventional cell.", "The values leave out spin–orbit coupling."], "caution": "The crystal's structure or ground state is in some doubt; see the notes after the results.", "values": {"conductivity_W_per_m_K": 3.2, "conductivity_by_axis_W_per_m_K": {"a": 0.93, "b": 6.2, "c": 2.5}, "isotopically_pure_conductivity_W_per_m_K": 3.4, "conductivity_in_100_nm_grains_W_per_m_K": 2.5, "lattice_thermal_diffusivity_mm2_per_s": 2.3, "isochoric_heat_capacity_MJ_per_m3_K": 1.42, "heat_carriers": {"median_free_path_nm": 22, "median_speed_km_per_s": 1.5, "median_lifetime_ps": 13, "percent_of_heat_capacity_that_carries_half_the_heat": 4.0}, "heat_carriers_along_the_best_direction": {"median_speed_km_per_s": 1.4, "median_lifetime_ps": 13, "percent_of_heat_capacity_that_carries_half_the_heat": 2.8}, "heat_carriers_along_the_worst_direction": {"median_speed_km_per_s": 0.87, "median_lifetime_ps": 15, "percent_of_heat_capacity_that_carries_half_the_heat": 0.81}, "frequency_below_which_heat_is_carried_cm-1": {"50%": 42, "90%": 79}, "percent_of_heat_by_frequency_cm-1": {"0 to 20": 16, "20 to 40": 29, "40 to 60": 26, "60 to 80": 19, "80 to 100": 4, "100 to 120": 0, "120 to 140": 0, "140 to 160": 2, "over 160": 3}, "percent_of_heat_by_branch": {"1": 17, "2": 14, "3": 12, "4": 9, "5": 13, "6": 7, "7 to 24": 27}, "modes_that_carry_the_most_heat": [{"branch": 4, "at": "q = (1/5, 1/17, 1/15)", "equivalent_wavevectors": 8, "frequency_cm-1": 27, "speed_km_per_s": 3.3, "lifetime_ps": 25, "percent_of_heat": 1.6}, {"branch": 3, "at": "q = (0, 1/17, 0)", "equivalent_wavevectors": 2, "frequency_cm-1": 18, "speed_km_per_s": 3.6, "lifetime_ps": 40, "percent_of_heat": 0.9}, {"branch": 1, "at": "q = (0, 1/17, 1/15)", "equivalent_wavevectors": 4, "frequency_cm-1": 6, "speed_km_per_s": 1.8, "lifetime_ps": 82, "percent_of_heat": 0.8}, {"branch": 4, "at": "q = (0, 1/17, 1/15)", "equivalent_wavevectors": 4, "frequency_cm-1": 26, "speed_km_per_s": 3.3, "lifetime_ps": 24, "percent_of_heat": 0.8}, {"branch": 2, "at": "q = (0, 0, 1/15)", "equivalent_wavevectors": 2, "frequency_cm-1": 11, "speed_km_per_s": 2.2, "lifetime_ps": 92, "percent_of_heat": 0.8}, {"branch": 3, "at": "q = (1/5, 1/17, 0)", "equivalent_wavevectors": 4, "frequency_cm-1": 20, "speed_km_per_s": 2.9, "lifetime_ps": 28, "percent_of_heat": 0.8}, {"branch": 1, "at": "q = (1/5, 1/17, 1/15)", "equivalent_wavevectors": 8, "frequency_cm-1": 9, "speed_km_per_s": 1.6, "lifetime_ps": 53, "percent_of_heat": 0.8}, {"branch": 4, "at": "q = (1/5, 2/17, 0)", "equivalent_wavevectors": 4, "frequency_cm-1": 36, "speed_km_per_s": 3.3, "lifetime_ps": 27, "percent_of_heat": 0.7}], "heat_capacity_weighted_anharmonic_linewidth_percent_of_frequency": 1.1, "cubic_forces_at_classical_thermal_displacements_percent_of_harmonic": 20, "four_phonon_percent_of_heat_carrying_phonons_scattering": 19, "tunnelling_percent_of_conductivity": 2}, "measured": ["Measured on GeTe (R3m): thermal conductivity 7 W/(m K) (300 K).", "Measured on GeTe (R3m): thermal conductivity 2.04 W/(m K) (lattice part).", "Measured on GeTe (R3m): thermal conductivity 1.75 W/(m K) (polycrystal, 295 K, less the electrons' part, laser flash).", "Measured on GeTe (R3m): thermal conductivity 4.4 W/(m K).", "Measured on GeTe (rhombohedral, R3m): thermal conductivity 3.37 W/(m K) (polycrystal, 7.8e+20 carriers per cm³, 298 K, lattice part).", "Measured on GeTe (rhombohedral, R3m): thermal conductivity 8 W/(m K) (300 K, total, p-type with high carrier concentration).", "Measured on GeTe (R3m): thermal conductivity 8 W/(m K) (300 K)."], "structure": {"cell": {"a": 11.815, "b": 4.14, "c": 4.635}, "sites": [["Ge", "4c", 0.1299, 0.25, 0.0945], ["Te", "4c", 0.358, 0.25, 0.9925]], "relaxed_in": "r²SCAN+rVV10", "starting_structure": "a calculated one from the Materials Project"}, "ground_state": {"method": "r²SCAN+rVV10", "program": "dft", "energy_above_hull_meV_per_atom": 57, "magnetic_order": "none"}, "notes_on_the_results": {"notes": ["The conductivity would be 35% higher without four-phonon scattering, and 12% lower in the relaxation-time approximation.", "Our own correction for the longest sound waves, which phono3py's mesh samples poorly, gives 5% of the conductivity.", "A separate calculation of its harmonic spectrum, by frozen waves, found no imaginary mode at its own wavevectors.", "The remaining notes are on the crystal's structure and ground state.", "Started from a learned potential's guess instead, DFT relaxes the crystal into another form, with space group Pnma and 26.71 Å³ per atom, which is 15 meV per atom lower.", "The crystal lies 57 meV per atom above another structure of this formula, one from Alexandria in space group R-3m.", "Another structure of this formula, one from the Materials Project in space group R3m, lies 32 meV per atom below the crystal.", "In r²SCAN+rVV10, a gap as narrow as this crystal's is often half the real one, or less."]}, "run_times": {"this_property": ["Drawing of randomly displaced supercells: 1 s on 4 vCPUs (AMD EPYC).", "r²SCAN+rVV10 single point, 144 runs: from 10 s (32 atoms, 16 k-points) to 52 s (40 atoms, 48 k-points) on 16 vCPUs (AMD EPYC), summing to 55 min.", "r²SCAN DFPT permittivity and Born charges with their ground state (8 atoms, 168 k-points, further k-points of its own for the field's response): 88 s on 16 vCPUs (AMD EPYC).", "phono3py and FourPhonon, phonon Boltzmann transport with three-phonon scattering and randomly sampled four-phonon processes, after a fit of force constants to given forces (8 atoms, 1,275 three-phonon q-points): 3.2 min on 16 vCPUs (Intel Xeon).", "Together these used 16 vCPU-hours."]}}